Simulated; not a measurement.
{"reaction": "[GaMeCl2]2 → 2 GaMeCl2", "what": "Splitting the dimer of dichloro(methyl)gallium, in the gas", "ligands": {"Me": "methyl"}, "about": "Each species is calculated as one uncharged molecule in vacuum, in its lowest form found, whatever its form in a real solid, liquid or vapour. Molecules are chosen to fill series, and some have never been made.", "series": ["Splitting the dimer of MMeCl2, in the gas", "Splitting the dimer of GaCl2Z, in the gas"], "method": {"program": "The DFT code, in Gaussian basis sets, with all electrons and scalar relativity (X2C).", "structures": "Shapes, conformers and spins were searched with the learned potential OrbMol-v2. The lowest few of each spin were then relaxed in PBE0-D3(BJ), which also gave the harmonic vibrations. That used x2c-TZVPPall on C and H, and the energies' basis on other atoms.", "energies": "Single points on those structures, each with a search for lower electronic states, in x2c-TZVPPall (quadruple zeta from K on) with added diffuse functions, and with no counterpoise correction. Open shells are unrestricted, and so is a singlet where that lowers it. Each species has the spin that is lowest in ωB97M-V, which is the main method. ωB97M(2) is a double hybrid.", "CCSD(T)": "On restricted Hartree–Fock orbitals, in x2c-TZVPPall, plus MP2's change on going to x2c-QZVPPall with added diffuse functions. Hf to Hg instead have cc-pwCVTZ-PP and cc-pwCVQZ-PP, with core potentials. The valence is correlated, with any shells just under it, and the rest is frozen. It isn't extrapolated to a complete basis.", "thermal_terms": "An ideal gas at 1 bar, of rigid rotors with PBE0-D3(BJ)'s unscaled harmonic vibrations. The entropy of modes under about 100 cm⁻¹ is damped by Grimme's formula. Only one conformer counts, so entropies and free energies of floppy molecules are rough. All the methods share these terms, and the spin–orbit shift.", "charges_and_bond_orders": "Intrinsic charges and spin populations come from the DFT code's own form of intrinsic atomic orbitals, and bond orders are Wiberg–Mayer indices in similar orbitals.", "spin_orbit_coupling": "Only degenerate radicals' first-order lowering is counted, from their PBE0 orbitals, or for a free atom from the DFT code's built-in PBE atom."}, "check_against_measurements": "On 20 measured enthalpies of splitting dimers (halides of Li, Na, K, Al, Ga, In, Sn and Fe, and Al2Me6), ωB97M-V is off by a mean of 5 kJ/mol (3.1%), and passes the marks that were set beforehand. Its changes between like molecules are 14% off, and 28 of the 28 clear ones have the right sign. The other methods' mean errors are PBE0-D3(BJ) 3.7%, r²SCAN-D4 3.7%, ωB97M(2) 2.9%, CCSD(T) 1.5% on 12. CCSD(T)'s leaves out 2 cases with a free Cu atom or opposed spins, withheld by a rule made after this check showed that such values can be far off.", "check_of_the_search": "Of 139 random reactions that were searched again, with 2.5 times the effort and other random starts, 0 of 263 species and 2 of 32 saddles came out over 4 kJ/mol lower. The largest fall in a barrier was 41 kJ/mol (13%). The reaction enthalpies moved by a mean of 0.1 kJ/mol (0.04%). That leaves out 1 whose repeat hadn't ended.", "products_less_reactants": {"enthalpy_at_298_K_kJ_per_mol": {"ωB97M-V": 101.0, "PBE0-D3(BJ)": 101.9, "r²SCAN-D4": 104.0, "ωB97M(2)": 101.8, "CCSD(T)": 100.9}, "agreement": "The 5 values agree on its sign. They span 3 kJ/mol, or 3% of ωB97M-V's.", "its_parts_kJ_per_mol": {"ωB97M-V electronic energy": 106.3, "spin–orbit shift": 0.0, "PBE0-D3(BJ) zero-point energy": -4.3, "heating to 298 K": -0.9}, "PBE0-D3(BJ)_entropy_at_298_K_J_per_mol_K": 186, "ωB97M-V_Gibbs_energy_at_1_bar_kJ_per_mol": {"298 K": 46, "500 K": 7, "700 K": -32}, "D3(BJ)_dispersion's_part_of_PBE0's_value_kJ_per_mol": 19.8}, "ceilings_on_the_rate": {"method": "A rough ceiling, as no path was searched: the equilibrium constant, times the rate at which the two products would rejoin if every collision of hard spheres 5 Å across did so, and at most kT/h. A barrier to rejoining, a change of spin or the need to line up makes the real rate lower, perhaps by powers of ten. It's the forward rate alone, in the high-pressure limit, so a small molecule at a reactor's pressure can be far slower, and a surface far faster. The rates aren't checked against measurements, and an error of 10 kJ/mol changes one 8-fold at 300 °C. The methods share their entropies, whose error can be tenfold too, and isn't in the spread.", "200 °C": {"log10_of_the_rate_per_s": {"ωB97M-V": 8.0, "PBE0-D3(BJ)": 8.0, "r²SCAN-D4": 7.7, "ωB97M(2)": 8.0, "CCSD(T)": 8.1}, "spread_across_methods_in_powers_of_ten": 0.3, "in_ωB97M-V": {"set_by": "the products' parting", "ΔH_kJ_per_mol": 98, "log10_of_the_prefactor_of_exp(−ΔH/RT)_per_s": 18.9}}, "300 °C": {"log10_of_the_rate_per_s": {"ωB97M-V": 10.0, "PBE0-D3(BJ)": 9.9, "r²SCAN-D4": 9.7, "ωB97M(2)": 9.9, "CCSD(T)": 10.0}, "spread_across_methods_in_powers_of_ten": 0.3, "in_ωB97M-V": {"set_by": "the products' parting", "ΔH_kJ_per_mol": 97, "log10_of_the_prefactor_of_exp(−ΔH/RT)_per_s": 18.8}}, "400 °C": {"log10_of_the_rate_per_s": {"ωB97M-V": 11.3, "PBE0-D3(BJ)": 11.3, "r²SCAN-D4": 11.1, "ωB97M(2)": 11.3, "CCSD(T)": 11.3}, "spread_across_methods_in_powers_of_ten": 0.2, "in_ωB97M-V": {"set_by": "the products' parting", "ΔH_kJ_per_mol": 95, "log10_of_the_prefactor_of_exp(−ΔH/RT)_per_s": 18.7}}}, "species": [{"species": "[GaMeCl2]2", "name": "dichloro(methyl)gallium dimer", "formula": "C2H6Cl4Ga2", "spin": "singlet", "starts_relaxed": {"by the learned potential": 64, "by DFT, until clearly higher": 4}, "in_PBE0-D3(BJ)": {"bonds_to_the_centre": [{"ligand": "Me", "count": 2, "distances_Å": {"Ga–C": 1.929}, "bond_order": 0.9, "relaxed_force_constant_N_per_m": 257, "ligand's_intrinsic_charge_e": -0.23}, {"ligand": "Cl", "count": 2, "binds": "bridging", "distances_Å": {"Ga–Cl": [2.341, 2.356]}, "sum_of_those_bonds'_orders": 1.09, "ligand's_intrinsic_charge_e": -0.24}, {"ligand": "Cl", "count": 1, "distances_Å": {"Ga–Cl": 2.132}, "bond_order": 0.96, "relaxed_force_constant_N_per_m": 236, "ligand's_intrinsic_charge_e": -0.32}, {"ligand": "Cl", "count": 1, "distances_Å": {"Ga–Cl": 2.143}, "bond_order": 0.93, "relaxed_force_constant_N_per_m": 223, "ligand's_intrinsic_charge_e": -0.33}], "angles_degrees": {"C–Ga–Cl": [110, 129], "Cl–Ga–Cl": [89, 106]}, "distance_between_the_centres_Å": 3.254, "bond_order_between_the_centres": 0.04, "centre's_charge_e": {"intrinsic": 0.79, "Bader": 1.51}, "dipole_moment_D": 1.02, "highest_filled_level_eV": -8.68, "orbital_gap_eV": 7.71, "zero_point_energy_kJ_per_mol": 206.4, "entropy_at_298_K_J_per_mol_K": 514, "strongest_harmonic_infrared_bands_[cm⁻¹,km/mol]": [[263, 131], [288, 58], [399, 66], [771, 87], [781, 50]], "atoms_Å": "Ga 0.000 0.000 0.000; C 0.416 -0.981 1.608; H 0.728 -0.289 2.390; H 1.224 -1.679 1.391; H -0.464 -1.529 1.941; Cl -0.289 -1.487 -1.805; Cl -1.445 1.541 -0.283; Ga 1.971 -1.150 -2.319; C 2.244 -0.766 -4.190; H 2.045 -1.662 -4.779; H 1.571 0.031 -4.501; H 3.276 -0.456 -4.352; Cl 1.980 0.788 -1.005; Cl 3.014 -2.604 -1.140"}}, {"species": "GaMeCl2", "name": "dichloro(methyl)gallium", "formula": "CH3Cl2Ga", "spin": "singlet", "starts_relaxed": {"by the learned potential": 24, "by DFT, until clearly higher": 3}, "in_PBE0-D3(BJ)": {"bonds_to_the_centre": [{"ligand": "Me", "count": 1, "distances_Å": {"Ga–C": 1.93}, "bond_order": 0.9, "relaxed_force_constant_N_per_m": 253, "ligand's_intrinsic_charge_e": -0.24}, {"ligand": "Cl", "count": 2, "distances_Å": {"Ga–Cl": 2.13}, "bond_order": 0.98, "relaxed_force_constant_N_per_m": 240, "ligand's_intrinsic_charge_e": -0.32}], "angles_degrees": {"C–Ga–Cl": [123], "Cl–Ga–Cl": [114]}, "centre's_charge_e": {"intrinsic": 0.88, "Bader": 1.49}, "dipole_moment_D": 2.87, "highest_filled_level_eV": -8.81, "orbital_gap_eV": 7.6, "zero_point_energy_kJ_per_mol": 101.0, "entropy_at_298_K_J_per_mol_K": 350, "strongest_harmonic_infrared_bands_[cm⁻¹,km/mol]": [[392, 27], [429, 95], [605, 27], [740, 17], [779, 43]], "atoms_Å": "Ga 0.000 0.000 0.000; C -0.893 -1.240 1.180; H -1.781 -1.626 0.678; H -1.206 -0.723 2.086; H -0.231 -2.068 1.428; Cl 1.779 -0.473 -1.070; Cl -0.720 1.972 -0.362"}}], "notes_on_the_results": {"remarks": ["The dimer is bridged by 2 Cl."]}, "run_times": ["search over shapes, conformers and spins, with the learned potential OrbMol-v2, 2 runs (7 to 14 atoms): 28 to 157 s each on 4 vCPUs (AMD EPYC).", "PBE0-D3(BJ) relaxations and vibrations, in the DFT code (14 atoms): 518 s on 8 vCPUs (AMD EPYC).", "single points in four functionals, with PBE0's charges and bond orders, in the DFT code (14 atoms): 131 s on 8 vCPUs (AMD EPYC).", "PBE0-D3(BJ) relaxations and vibrations, in the DFT code (7 atoms): 156 s on 4 vCPUs (AMD EPYC).", "single points in four functionals, with PBE0's charges and bond orders, in the DFT code (7 atoms): 58 s on 4 vCPUs (AMD EPYC).", "CCSD(T) in a triple-zeta basis, and MP2 in a quadruple-zeta one, in the DFT code (14 atoms): 379 s on 16 vCPUs (AMD EPYC).", "CCSD(T) in a triple-zeta basis, and MP2 in a quadruple-zeta one, in the DFT code (7 atoms): 24 s on 8 vCPUs (AMD EPYC)."]}